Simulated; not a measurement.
{"formula": "C14H11F6N2OP", "space_group": "P-1", "property": "relaxed structure and formation energy", "method": {"name": "r²SCAN+rVV10", "program": "dft", "known_error": "On molecular and organic crystals with hydrogen in our tests, none with a Hubbard U, it put 14 formation energies 0.1 eV per atom below their measured enthalpies, and made volumes 5% too small, on average. Its competing phases and elements may have used any of our builds. Put on one zero, their energies agreed within 0.13 meV per atom in nine of ten, but about one magnetic run in fifty ended in another state."}, "notes": ["DFT took every step of the relaxation. No distortion of lower symmetry was looked for, except any that an order of spins or orbitals brings, so the crystal may be unstable against one.", "The hull is built from a list of measured and predicted phases of these elements, in the same method. Most of those were relaxed by a learned potential and then loosely by DFT, which in a few left the potential's cell as it was.", "The formation energy leaves out zero-point energy, which matters with so much hydrogen, and in our tests those of compounds rich in N–H bonds lay 0.06 to 0.19 eV per atom below their measured enthalpies.", "The cohesive energy is relative to free atoms, and not to free molecules.", "An organic compound can lie far above the hull and still keep, since its bonds change only over high barriers.", "The groups are judged by their atoms' distances, and leave out bonds to metals.", "A label such as C1 counts that element's sites, in the structure's order.", "The formation energy is relative to graphite, H₂ molecules, black P (measured enthalpies usually start from red P or else from white P, which lies higher), O₂ molecules, N₂ molecules and F₂ molecules.", "Our list of phases has no other structure of this formula, so none was compared.", "In a crystal of molecules, the gap in r²SCAN+rVV10 was typically 35 to 45% narrower than by G₀W₀ in our tests."], "values": {"formation_energy_eV_per_atom": -0.662, "energy_above_hull_meV_per_atom": 190, "cohesive_energy_eV_per_atom": 5.09, "band_gap_eV": 2.27, "gap_is_direct": false, "least_direct_gap_eV": 2.32, "density_g_per_cm3": 1.76, "volume_Å3_per_atom": 9.92, "magnetic_order": "none", "covalent_groups_of_non_metals_per_formula_unit": {"C14H11N2O": 1, "PF6": 1}, "dimensions_of_bonding": 0, "is_polar": false, "nearest_neighbours_Å": {"H–N": 1.03, "C–H": 1.07, "C–O": 1.23, "C–C": 1.36, "C–N": 1.36, "P–F": 1.61}, "neighbours": {"C1 and C5": "1 H at 1.07 to 1.08 Å, 1 C at 1.36 to 1.37 Å and 1 N at 1.36 to 1.38 Å (C–C–N 121°)", "C2 and C4": "2 C at 1.36 to 1.47 Å and 1 N at 1.37 Å", "C3": "1 O at 1.23 Å, 1 N at 1.36 Å and 1 C at 1.46 Å", "C6, C8, C9, C10, C11, C12, C13 and C14": "1 H at 1.08 Å and 2 C at 1.37 to 1.40 Å (C–C–C 119 to 121°)", "C7": "3 C (2 at 1.40 and 1 at 1.47 Å)", "H1, H3, H4, H5, H6, H7, H8, H9, H10 and H11": "1 C at 1.07 to 1.08 Å", "H2": "1 N at 1.03 Å, facing 1 O at 1.77 Å (N–H···O 170°)", "P": "6 F (3 at 1.61, 2 at 1.62 and 1 at 1.63 Å)", "O": "1 C at 1.23 Å", "N1": "1 H at 1.03 Å and 2 C at 1.36 and 1.37 Å (C–N–C 124°)", "N2": "3 C (1 at 1.36, 1 at 1.37 and 1 at 1.38 Å)", "F1, F2, F3, F4, F5 and F6": "1 P at 1.61 to 1.63 Å"}, "lowest_mixture_of_other_formulas": [{"formula": "C", "share_of_atoms": 0.386}, {"formula": "NH4HF2", "space_group": "Pmna", "share_of_atoms": 0.246, "formation_energy_eV_per_atom": -1.183, "structure_is_from": "the Materials Project"}, {"formula": "PNH3F5", "space_group": "P2_1/c", "share_of_atoms": 0.176, "formation_energy_eV_per_atom": -1.989, "structure_is_from": "the Materials Project"}, {"formula": "NH4HPO3F", "space_group": "P-1", "share_of_atoms": 0.097, "formation_energy_eV_per_atom": -1.442, "structure_is_from": "the Materials Project"}, {"formula": "CH4", "space_group": "I-43m", "share_of_atoms": 0.071, "formation_energy_eV_per_atom": -0.258, "structure_is_from": "the Materials Project"}, {"formula": "(H3O)PF6", "space_group": "P-1", "share_of_atoms": 0.024, "formation_energy_eV_per_atom": -2.203, "structure_is_by_analogy": true}], "energy_above_that_mixture_meV_per_atom": 190}, "structure": {"cell": {"a": 8.091, "b": 8.436, "c": 11.567, "alpha": 93.36, "beta": 110.82, "gamma": 106.87}, "sites": [["C", "2i", 0.0158, 0.2777, 0.2071], ["C", "2i", 0.1268, 0.2392, 0.3128], ["C", "2i", 0.146, 0.9287, 0.6554], ["C", "2i", 0.2627, 0.8764, 0.7647], ["C", "2i", 0.2794, 0.7176, 0.9283], ["C", "2i", 0.2803, 0.5764, 0.5737], ["C", "2i", 0.3316, 0.301, 0.3543], ["C", "2i", 0.361, 0.7118, 0.5259], ["C", "2i", 0.392, 0.4997, 0.6555], ["C", "2i", 0.4156, 0.4406, 0.3097], ["C", "2i", 0.4457, 0.2259, 0.4376], ["C", "2i", 0.4399, 0.138, 0.1008], ["C", "2i", 0.4557, 0.9238, 0.8013], ["C", "2i", 0.4688, 0.7578, 0.963], ["H", "2i", 0.0684, 0.3495, 0.1463], ["H", "2i", 0.1213, 0.1068, 0.4611], ["H", "2i", 0.1299, 0.5288, 0.5471], ["H", "2i", 0.201, 0.6393, 0.9743], ["H", "2i", 0.2739, 0.7696, 0.4604], ["H", "2i", 0.2902, 0.1054, 0.0736], ["H", "2i", 0.3285, 0.3918, 0.6904], ["H", "2i", 0.3313, 0.5061, 0.2505], ["H", "2i", 0.3853, 0.1184, 0.4739], ["H", "2i", 0.4541, 0.2921, 0.9596], ["H", "2i", 0.4808, 0.9941, 0.2508], ["P", "2i", 0.0011, 0.2464, 0.85], ["O", "2i", 0.217, 0.0266, 0.5978], ["N", "2i", 0.0434, 0.1414, 0.3808], ["N", "2i", 0.1763, 0.7736, 0.8286], ["F", "2i", 0.0731, 0.3663, 0.7618], ["F", "2i", 0.0707, 0.8712, 0.0607], ["F", "2i", 0.1247, 0.6396, 0.1375], ["F", "2i", 0.1287, 0.1345, 0.8389], ["F", "2i", 0.1757, 0.3664, 0.9742], ["F", "2i", 0.1726, 0.8749, 0.2722]], "relaxed_in": "r²SCAN+rVV10", "before_relaxation": {"source": "a measured one from the Crystallography Open Database", "space_group": "P-1", "cell": {"a": 8.036, "b": 8.724, "c": 11.881, "alpha": 91.13, "beta": 109.52, "gamma": 106.38}, "sites": [["C", "2i", 0.0162, 0.2756, 0.2093], ["C", "2i", 0.1232, 0.239, 0.3101], ["C", "2i", 0.1439, 0.9277, 0.6527], ["C", "2i", 0.262, 0.8798, 0.7614], ["C", "2i", 0.2821, 0.7257, 0.9235], ["C", "2i", 0.2887, 0.5775, 0.5737], ["C", "2i", 0.3287, 0.301, 0.3519], ["C", "2i", 0.3686, 0.7097, 0.529], ["C", "2i", 0.3971, 0.5045, 0.653], ["C", "2i", 0.4139, 0.4377, 0.3105], ["C", "2i", 0.4387, 0.2258, 0.4328], ["C", "2i", 0.4431, 0.1256, 0.1067], ["C", "2i", 0.4522, 0.9296, 0.796], ["C", "2i", 0.469, 0.7726, 0.9576], ["H", "2i", 0.0706, 0.338, 0.1609], ["H", "2i", 0.1116, 0.1208, 0.446], ["H", "2i", 0.1603, 0.5376, 0.55], ["H", "2i", 0.2244, 0.657, 0.9674], ["H", "2i", 0.294, 0.7573, 0.4725], ["H", "2i", 0.3147, 0.0949, 0.0843], ["H", "2i", 0.3421, 0.4138, 0.6828], ["H", "2i", 0.3418, 0.4906, 0.2573], ["H", "2i", 0.3848, 0.1333, 0.4613], ["H", "2i", 0.4612, 0.264, 0.9752], ["H", "2i", 0.4902, 0.9991, 0.2467], ["P", "2i", 0.0002, 0.247, 0.8382], ["O", "2i", 0.2145, 0.0228, 0.5944], ["N", "2i", 0.0408, 0.14, 0.3792], ["N", "2i", 0.1772, 0.778, 0.8255], ["F", "2i", 0.0384, 0.3702, 0.7513], ["F", "2i", 0.0438, 0.8652, 0.0664], ["F", "2i", 0.1383, 0.6646, 0.1465], ["F", "2i", 0.1396, 0.1593, 0.8292], ["F", "2i", 0.1582, 0.3621, 0.9497], ["F", "2i", 0.1613, 0.8736, 0.2645]]}}, "measured": ["Measured at 295 K: a = 8.036 Å, b = 8.724 Å, c = 11.881 Å, α = 91.13°, β = 109.52° and γ = 106.38° (He et al., Acta Crystallographica E, 2006; COD 2209231). The relaxed volume is 7.0% smaller. In the measured cell, the relaxed fractional coordinates put the farthest atom 0.32 Å from its measured place. One P atom's 6 nearest F in the measured crystal lie at a mean of 1.56 Å, and in the relaxed one the same atoms lie at a mean of 1.62 Å. Either the calculation or the measurement may be at fault, since published coordinates are often much less sure than the cell."], "notes_on_the_results": {"notes": ["Its volume ends 7% smaller than in the measured structure from which it began. The calculation leaves out thermal and zero-point expansion.", "The strongest bonds, judged by their lengths, form separate C₁₄H₁₁ON₂ and PF₆ groups, and the shortest contact between those is H–O at 1.77 Å. That joins two of one kind of part, and not parts of different kinds. Between atoms other than H it is C–F at 2.73 Å.", "No moments survive from a start with parallel spins.", "The band gap is indirect, from the zone-boundary point k = (0.5, 0, 0) to the zone-boundary point k = (0.5, 0, −0.5). At their nearest, the two edges' k-points lie 0.30 Å⁻¹ apart. The least direct gap lies at a point near k = (0.5, 0, −0.39). Here k is in the reciprocal axes of the conventional cell."]}, "run_times": {"relaxation_and_ground_state": ["The learned potential PET-MAD, first guess at the structure, which DFT may not use (70 atoms): 67 s on 4 vCPUs (AMD EPYC).", "r²SCAN+rVV10 single point, 2 runs (70 atoms, 18 k-points, spin-polarised): 17 to 18 s each on 16 vCPUs (AMD EPYC).", "r²SCAN+rVV10 relaxation, 7 runs (70 atoms): from 8 s (12 k-points, 2 steps) to 68 s (18 k-points, 16 steps) on 16 vCPUs (AMD EPYC), summing to 3.1 min.", "r²SCAN+rVV10 single point with band energies, 3 runs (70 atoms, 18 k-points): from 10 s (bands at 15 k-points) to 27 s (bands at 96 k-points) on 16 vCPUs (AMD EPYC), summing to 61 s.", "Together these used 79 vCPU-minutes."]}}